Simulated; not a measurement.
{"subject": "A step of wet etching: the Si–O bond of Si(OH)–O at a corner of the prism Si₆O₉, on the edge between its two triangles, whose other corners bear H, attacked in water by F⁻, with 3 further water molecules", "context": "The cluster is a free molecule that stands for one site of SiO₂, with no lattice to hold it. The etchant is met in ammonium fluoride and buffered HF. Clusters and etchants are crossed systematically, so this needn't be a workable etch, and one step's rate isn't a film's etch rate.", "cluster_smiles": "O[Si:1]12O[SiH]3O[SiH]4O[SiH](O[SiH](O3)O1)O[SiH](O4)[O:2]2", "etchant_smiles": "[F-:3]", "numbered_atoms": "1 is the centre, 2 leaves it, and 3 or an atom like it attacks. Protons on N, O, S and halogens are free to move, so the names are of the starting forms.", "total_charge": -1, "method": {"search": "A learned potential (OrbMol-v2), with a correction for the solvent that we fitted to DFT, searched at random for the complexes, intermediates and saddles, with protons passing directly or by way of the other molecules. It kept only paths on which the named etchant breaks the named bond, though a water may bind the centre too, and which leave the cluster's other bonds whole. So an attack by another of the molecules, on another bond or on a capping group may be faster. Most of that search ran on a quicker network that we taught to copy the potential, which then refined the lowest. All structures are closed shells, so no path by way of radicals, or of the solid's own electrons and holes, was searched.", "structures_and_vibrations": "B3LYP-D4 in PySCF, in a C-PCM continuum of water with SMD's radii (but at least 2 Å for metals), then converged the lowest candidates, followed each saddle downhill to both its ends by relaxations in short steps, and gave the vibrations, by differences of its forces. Its basis is def2-SVP on H to F, and def2-TZVP on heavier atoms without the main groups' f functions, with diffuse functions on N, chalcogens and halogens. Every structure, vibration and energy here is from DFT or beyond. ", "energies": "Final energies are single points by PySCF, in the def2-TZVPD basis with density fitting, in SMD's continuum of water at 25 °C, with SMD18's radii for Br and I and at least 2 Å for each metal. Elements past Kr have def2's scalar-relativistic core potentials, and there is no other relativity, no spin–orbit coupling and no counterpoise correction. The second continuum is C-PCM, with 1.2 times the van der Waals radii (1.32 Å for H, and at least 2.4 Å for metals) and no surface tensions. The values in a vacuum are on the same structures. There most ions with two or more negative charges don't bind their last electrons, which only the basis holds in. CCSD(T) is a composite estimate of its basis limit in a vacuum, with ωB97M-V's solvation energy added: Hartree–Fock in quadruple zeta, MP2's correlation extrapolated from triple and quadruple zeta (both by PySCF), and Psi4's DLPNO-CCSD(T) less its local MP2 in triple zeta, with its normal cut-offs, but for a tight one on pairs and looser ones on triples. The bases are jun-cc-pV(n+d)Z for H, B to F and Al to Cl, cc-pwCVnZ for the d block, and aug-cc-pwCVnZ less its highest diffuse shell for the heavier p block, with core potentials from Cu on. The d block's outer cores and the heavier p block's d shells are correlated, and other cores are frozen. On 14 small reactions of ours, the local approximation was 0.014 eV (0.6% of their mean size) from canonical CCSD(T) on average, and at most 0.04 eV (3%), and bound every complex a little too weakly.", "charges_and_bond_orders": "Charges, Wiberg's bond orders (both in intrinsic atomic orbitals) and frontier levels are ωB97M-V's in SMD. Atoms are numbered by their lines in that point's own structure, and angles are in degrees.", "free_energies": "A free energy adds to each method's energy the zero-point and thermal terms of a rigid rotor and harmonic oscillator, with Grimme's free-rotor entropy for soft modes, at 1 mol/L. Each state is the lowest arrangement that was found for it, with no symmetry number or entropy of conformers, so values are for one bond. Changes of conformer and of hydrogen bonds, the moves of protons away from an intermediate's centre or within the reactants' and products' complexes, and a metal's uptake of water are all taken to be fast.", "barriers_and_rates": "The barrier is the largest rise in free energy along the path, from the separate reactants, their complex, or any intermediate that is reached before that rise's top. B3LYP-D4, with estimated thermal terms, judges which minima off the path are so reached. But where such a minimum seemed deep enough to raise the barrier, and its way in lay within about 30 kJ/mol of that top, ωB97M-V at 25 °C settles it for all methods. Every method's barrier is along the path that is lowest by ωB97M-V, which needn't be its own lowest. Rates are Eyring's, with no tunnelling or recrossing. The continuum is that of pure water at 25 °C at every temperature, which is a rough stand-in for a hot or concentrated bath, and its own entropy is counted in the energy. Bringing molecules together costs a gas's entropy here, so a barrier from the separate reactants probably grows too fast with temperature, by roughly 15 kJ/mol in 100 K, and these rates give no reliable activation energy."}, "known_errors": "These calculations missed their check against measurements, in every method. On 31 measured rates of molecules in water, ωB97M-V's barriers are 13 kJ/mol (17%) off on average, which is over a hundredfold in rate. It orders 49 of 53 clearly different pairs of molecules' rates rightly, but its differences are about as far off as the measured ones are large. Against 19 etch rates of Si, Ge and their compounds, each taken as one site's barrier, it's 27 kJ/mol (30%) off, and orders only 16 of 21 clear pairs rightly, so it doesn't predict selectivities. Its 22 activation energies are 30 kJ/mol (51%) too low on average. No molecule tested an oxidation, fluoride's attack on Si, or any bond of Si or Ge but Si–O, and nothing tested HfO₂, ZrO₂, a low-k film or any III–V compound but AlN. For Si–O bonds, ωB97M-V's barriers are 13 kJ/mol (19%) too high on average for four methylsiloxanes with H₃O⁺ and OH⁻, but 30 (30%) too low against six etch rates of silica. In our own tests, three new searches in place of the one, with an earlier and less thorough way of following them up, moved 102 barriers by 4 kJ/mol (6%) on average, 13 of them by over 10, and by at most 26. Converging and vibrating the structures again in a triple-zeta basis on every atom moved 21 smaller cases' barriers by 1.2 kJ/mol (1.4%) on average, and by at most 4. The forces leave out the grid's response. Adding it, on a finer grid, moved 34 structures' free energies by 0.3 kJ/mol on average (0.4% of a typical barrier), and by at most 3.", "separate_reactants": {"about": "The zero of every level is the cluster alone at 1 mol/L, and the etchant together with its waters at 1 mol/L, each in the continuum.", "cluster": {"centre": "Si2", "centre's_charge": 1.96, "centre's_neighbours": [{"atoms": "Si2–O3", "group": "O(Si), which leaves", "length_ang": 1.629, "bond_order": 0.71, "charge": -1.01, "hydrogen_bonds_accepted": 0}, {"atoms": "Si2–O1", "group": "OH", "length_ang": 1.612, "bond_order": 0.81, "charge": -0.89, "hydrogen_bonds_accepted": 0, "angle_from_the_leaving_atom": 112}, {"atoms": "Si2–O15", "group": "O(Si)", "length_ang": 1.639, "bond_order": 0.7, "charge": -1.01, "hydrogen_bonds_accepted": 0, "angle_from_the_leaving_atom": 108}, {"atoms": "Si2–O16", "group": "O(Si)", "length_ang": 1.635, "bond_order": 0.71, "charge": -1.01, "hydrogen_bonds_accepted": 0, "angle_from_the_leaving_atom": 110}], "highest_filled_eV": -11.889, "lowest_empty_eV": 0.736}, "etchant_with_its_waters": {"molecules": "F⁻ + 3 H₂O", "highest_filled_eV": -11.043, "imaginary_modes_counted_as_real_per_cm": ["44i"]}}, "mechanism": "associative: the centre takes a new group, and the bond breaks afterwards", "lowest_path_found": [{"point": "the reactants' complex", "molecules": "Si₆H₆O₁₀ + F⁻ + 3 H₂O", "free_energy_at_25_C_kJ_per_mol": {"ωB97M-V": 14.1, "PBE0-D3(BJ)": 11.5, "r²SCAN-D4": 6.2, "LC-ωPBE-D3(BJ)": 17.0, "ωB97M-V in C-PCM": 12.2}, "energy_without_thermal_terms_by_ωB97M-V_kJ_per_mol": -59.5, "centre": "Si2", "centre's_charge": 1.93, "centre's_neighbours": [{"atoms": "Si2–O16", "group": "O(Si), which leaves", "length_ang": 1.633, "bond_order": 0.7, "charge": -1.0, "hydrogen_bonds_accepted": 0}, {"atoms": "Si2–O1", "group": "OH", "length_ang": 1.593, "bond_order": 0.87, "charge": -0.94, "hydrogen_bonds_accepted": 0, "angle_from_the_leaving_atom": 108}, {"atoms": "Si2–O3", "group": "O(Si)", "length_ang": 1.648, "bond_order": 0.69, "charge": -1.01, "hydrogen_bonds_accepted": 0, "angle_from_the_leaving_atom": 108}, {"atoms": "Si2–O12", "group": "O(Si)", "length_ang": 1.649, "bond_order": 0.68, "charge": -1.01, "hydrogen_bonds_accepted": 0, "angle_from_the_leaving_atom": 108}]}, {"point": "saddle 1", "what": "Between the two ends of its descents, Si2–F17 forms.", "unstable_mode_per_cm": "158i", "that_mode_mostly_changes": ["Si2–F17"], "free_energy_at_25_C_kJ_per_mol": {"ωB97M-V": 38.2, "PBE0-D3(BJ)": 44.2, "r²SCAN-D4": 34.4, "LC-ωPBE-D3(BJ)": 46.2, "ωB97M-V in C-PCM": 37.7}, "energy_without_thermal_terms_by_ωB97M-V_kJ_per_mol": -40.3, "centre": "Si2", "centre's_charge": 1.91, "centre's_neighbours": [{"atoms": "Si2–O16", "group": "O(Si), which leaves", "length_ang": 1.642, "bond_order": 0.68, "charge": -1.0, "hydrogen_bonds_accepted": 0}, {"atoms": "Si2–O1", "group": "OH", "length_ang": 1.628, "bond_order": 0.79, "charge": -0.9, "hydrogen_bonds_accepted": 0, "angle_from_the_leaving_atom": 117}, {"atoms": "Si2–O3", "group": "O(Si)", "length_ang": 1.675, "bond_order": 0.64, "charge": -1.02, "hydrogen_bonds_accepted": 0, "angle_from_the_leaving_atom": 102}, {"atoms": "Si2–O12", "group": "O(Si)", "length_ang": 1.644, "bond_order": 0.69, "charge": -1.01, "hydrogen_bonds_accepted": 0, "angle_from_the_leaving_atom": 112}, {"atoms": "Si2–F17", "group": "F", "length_ang": 2.348, "bond_order": 0.17, "charge": -0.68, "hydrogen_bonds_accepted": 2, "angle_from_the_leaving_atom": 82}]}, {"point": "intermediate 1", "what": "an adduct", "molecules": "Si₆H₆O₁₀F⁻ + 3 H₂O", "free_energy_at_25_C_kJ_per_mol": {"ωB97M-V": 12.4, "PBE0-D3(BJ)": 19.1, "r²SCAN-D4": 10.1, "LC-ωPBE-D3(BJ)": 21.6, "ωB97M-V in C-PCM": 12.5}, "energy_without_thermal_terms_by_ωB97M-V_kJ_per_mol": -67.7, "centre": "Si2", "centre's_charge": 1.9, "centre's_neighbours": [{"atoms": "Si2–O16", "group": "O(Si), which leaves", "length_ang": 1.679, "bond_order": 0.63, "charge": -1.01, "hydrogen_bonds_accepted": 0}, {"atoms": "Si2–O1", "group": "OH", "length_ang": 1.67, "bond_order": 0.73, "charge": -0.91, "hydrogen_bonds_accepted": 0, "angle_from_the_leaving_atom": 121}, {"atoms": "Si2–O3", "group": "O(Si)", "length_ang": 1.767, "bond_order": 0.54, "charge": -1.03, "hydrogen_bonds_accepted": 0, "angle_from_the_leaving_atom": 92}, {"atoms": "Si2–O12", "group": "O(Si)", "length_ang": 1.689, "bond_order": 0.63, "charge": -1.01, "hydrogen_bonds_accepted": 1, "angle_from_the_leaving_atom": 115}, {"atoms": "Si2–F17", "group": "F", "length_ang": 1.736, "bond_order": 0.46, "charge": -0.62, "hydrogen_bonds_accepted": 1, "angle_from_the_leaving_atom": 89}]}, {"point": "saddle 2", "what": "Between the two ends of its descents, Si2–O16 breaks.", "unstable_mode_per_cm": "134i", "that_mode_mostly_changes": ["Si2–O16"], "free_energy_at_25_C_kJ_per_mol": {"ωB97M-V": 59.0, "PBE0-D3(BJ)": 63.4, "r²SCAN-D4": 51.1, "LC-ωPBE-D3(BJ)": 71.7, "ωB97M-V in C-PCM": 52.6}, "energy_without_thermal_terms_by_ωB97M-V_kJ_per_mol": -18.7, "centre": "Si2", "centre's_charge": 1.94, "centre's_neighbours": [{"atoms": "Si2–O16", "group": "O(Si), which leaves", "length_ang": 2.399, "bond_order": 0.19, "charge": -1.03, "hydrogen_bonds_accepted": 2}, {"atoms": "Si2–O1", "group": "OH", "length_ang": 1.61, "bond_order": 0.84, "charge": -0.9, "hydrogen_bonds_accepted": 0, "angle_from_the_leaving_atom": 81}, {"atoms": "Si2–O3", "group": "O(Si)", "length_ang": 1.647, "bond_order": 0.68, "charge": -1.01, "hydrogen_bonds_accepted": 0, "angle_from_the_leaving_atom": 85}, {"atoms": "Si2–O12", "group": "O(Si)", "length_ang": 1.649, "bond_order": 0.68, "charge": -1.01, "hydrogen_bonds_accepted": 0, "angle_from_the_leaving_atom": 82}, {"atoms": "Si2–F17", "group": "F", "length_ang": 1.653, "bond_order": 0.56, "charge": -0.62, "hydrogen_bonds_accepted": 0, "angle_from_the_leaving_atom": 176}]}, {"point": "the products' complex", "molecules": "Si₆H₆O₁₀F⁻ + 3 H₂O", "free_energy_at_25_C_kJ_per_mol": {"ωB97M-V": 17.2, "PBE0-D3(BJ)": 13.0, "r²SCAN-D4": 5.4, "LC-ωPBE-D3(BJ)": 26.6, "ωB97M-V in C-PCM": 13.1}, "energy_without_thermal_terms_by_ωB97M-V_kJ_per_mol": -55.0, "centre": "Si2", "centre's_charge": 1.94, "centre's_neighbours": [{"atoms": "Si2–O16", "group": "OH(Si), which leaves", "length_ang": 3.628, "bond_order": 0, "charge": -0.92, "hydrogen_bonds_accepted": 1}, {"atoms": "Si2–O1", "group": "O", "length_ang": 1.564, "bond_order": 1.01, "charge": -1.05, "hydrogen_bonds_accepted": 2}, {"atoms": "Si2–O3", "group": "O(Si)", "length_ang": 1.65, "bond_order": 0.68, "charge": -1.02, "hydrogen_bonds_accepted": 0}, {"atoms": "Si2–O12", "group": "O(Si)", "length_ang": 1.661, "bond_order": 0.65, "charge": -1.02, "hydrogen_bonds_accepted": 1}, {"atoms": "Si2–F17", "group": "F", "length_ang": 1.615, "bond_order": 0.61, "charge": -0.59, "hydrogen_bonds_accepted": 0}]}], "barrier": {"at_25_C_kJ_per_mol": {"ωB97M-V": 59.0, "PBE0-D3(BJ)": 63.4, "r²SCAN-D4": 51.1, "LC-ωPBE-D3(BJ)": 71.7, "ωB97M-V in C-PCM": 52.6}, "range_over_the_methods_kJ_per_mol": 20.6, "that_range_as_percent_of_ωB97M-V's_barrier": 35, "by_ωB97M-V_it_runs": "from the separate reactants to saddle 2", "its_parts_by_ωB97M-V_kJ_per_mol": {"energy_in_a_vacuum": -116.2, "the_continuum": 97.5, "zero_point_energy": 14.6, "thermal_enthalpy": -4.7, "minus_T_times_entropy": 67.8}, "the_same_rise_by_the_structures'_B3LYP-D4_kJ_per_mol": 65.4}, "rates": [{"celsius": 25, "barrier_by_ωB97M-V_kJ_per_mol": 59.0, "log10_of_the_rate_per_second_with_1_mol_per_L_of_etchant": {"ωB97M-V": 2.5, "PBE0-D3(BJ)": 1.7, "r²SCAN-D4": 3.8, "LC-ωPBE-D3(BJ)": 0.2, "ωB97M-V in C-PCM": 3.6}, "log10_of_the_dilute_rate_constant_from_the_separate_reactants_by_ωB97M-V_L_per_mol_s": 2.5}, {"celsius": 80, "barrier_by_ωB97M-V_kJ_per_mol": 71.1, "log10_of_the_rate_per_second_with_1_mol_per_L_of_etchant": {"ωB97M-V": 2.3, "PBE0-D3(BJ)": 1.7, "r²SCAN-D4": 3.5, "LC-ωPBE-D3(BJ)": 0.5, "ωB97M-V in C-PCM": 3.3}}], "net_reaction": {"about": "That bond's reaction with the neutral reagent, between separate molecules in the continuum with no explicit water, each at 1 mol/L but for water, which is pure. Against eight measured equilibria, ωB97M-V's net reactions are 28 kJ/mol (109%) too favourable for the four in which HF replaces a borate's OH, and 6 (47%) off on average for the rest. Against the NBS tables (Wagman et al., J. Phys. Chem. Ref. Data 11, Suppl. 2, 1982), ωB97M-V in SMD hydrates a lone HF 14 kJ/mol (43%) too weakly, and a water 4 kJ/mol (16%) too strongly, which by itself makes the side with HF too high.", "smiles": "F + O[Si]12O[SiH]3O[SiH]4O[SiH](O3)O[SiH](O[SiH](O4)O1)O2 >> O[SiH]1O[SiH]2O[SiH](O1)O[SiH]1O[SiH](O2)O[Si](O)(F)O1", "free_energy_at_25_C_kJ_per_mol": {"ωB97M-V": -13.9, "PBE0-D3(BJ)": -16.5, "r²SCAN-D4": -22.1, "LC-ωPBE-D3(BJ)": -8.9, "CCSD(T)": -15.7, "ωB97M-V in C-PCM": -11.0}, "energy_without_thermal_terms_by_ωB97M-V_kJ_per_mol": -51.8}, "starts_in_the_search": 11197, "series": ["SiOH with three bridges to a siloxane cage, in which what changes is the cage", "Si(OH)–O at a corner of the prism Si₆O₉, on the edge between its two triangles, whose other corners bear H with each etchant"], "structures_ang": {"the separate cluster": ["O -0.944 -2.600 2.457", "Si -0.558 -1.480 1.365", "O 0.094 -2.146 0.029", "Si 0.745 -1.640 -1.383", "O -0.365 -0.723 -2.177", "Si -0.638 0.900 -2.189", "O 0.791 1.589 -1.754", "Si 2.067 1.010 -0.892", "O 1.995 -0.626 -1.045", "O 1.855 1.397 0.682", "Si 0.745 1.166 1.860", "O -0.700 1.759 1.345", "Si -1.958 1.045 0.561", "O -1.756 1.251 -1.049", "O -1.833 -0.558 0.904", "O 0.513 -0.452 2.049", "H -1.411 -3.411 2.204", "H 1.170 -2.788 -2.175", "H -1.091 1.366 -3.493", "H 3.335 1.547 -1.371", "H 1.186 1.798 3.096", "H -3.242 1.594 0.977"], "the reactants' complex": ["O -2.136 -1.449 1.072", "Si -1.309 -0.367 0.245", "O -0.410 0.647 1.182", "Si 1.002 1.437 0.906", "O 0.670 2.930 0.321", "Si -0.099 3.576 -0.968", "O 0.546 2.943 -2.343", "Si 0.109 1.656 -3.272", "O 0.950 0.344 -2.781", "Si 1.211 -0.476 -1.388", "O 1.774 0.587 -0.268", "O -0.228 -1.020 -0.814", "O -1.486 1.408 -2.958", "Si -2.406 1.787 -1.646", "O -1.668 3.083 -0.950", "O -2.372 0.537 -0.603", "F -1.008 -3.138 2.456", "O 0.558 -1.403 3.646", "O 0.651 -3.819 0.535", "O 2.532 -2.073 1.739", "H 0.006 -3.623 1.266", "H 1.804 1.552 2.118", "H 0.012 5.030 -0.937", "H 0.351 1.903 -4.688", "H 2.145 -1.568 -1.631", "H -3.781 2.091 -2.025", "H 0.284 -3.354 -0.233", "H 0.144 -0.550 3.448", "H -0.059 -2.074 3.247", "H -1.678 -2.163 1.659", "H 1.966 -2.695 1.232", "H 1.923 -1.739 2.433"], "saddle 1": ["O 1.243 -0.324 3.034", "Si 0.591 0.153 1.621", "O -0.607 1.177 2.189", "Si -2.132 1.521 1.744", "O -2.138 2.874 0.813", "Si -1.388 3.389 -0.542", "O -1.720 2.341 -1.768", "Si -0.937 0.997 -2.297", "O -1.555 -0.313 -1.546", "Si -1.754 -0.851 -0.009", "O -2.647 0.260 0.814", "O -0.298 -0.901 0.725", "O 0.632 1.180 -1.822", "Si 1.317 2.093 -0.623", "O 0.239 3.297 -0.320", "O 1.495 1.156 0.687", "F 2.254 -1.382 0.992", "O 2.197 -1.380 -1.622", "O 1.122 -3.733 1.212", "O 0.406 -3.549 -1.528", "H 1.983 -0.935 2.868", "H -3.019 1.731 2.884", "H -1.813 4.745 -0.866", "H -1.044 0.842 -3.742", "H -2.410 -2.153 -0.028", "H 2.606 2.633 -1.040", "H 1.703 -0.581 -1.866", "H 2.243 -1.353 -0.627", "H 0.339 -3.602 1.767", "H 1.547 -2.833 1.161", "H 0.550 -3.721 -0.572", "H 0.996 -2.779 -1.693"], "intermediate 1": ["O 1.609 -3.079 -0.664", "Si 0.896 -1.610 -0.316", "O -0.626 -2.419 0.077", "Si -1.772 -2.439 1.196", "O -3.140 -1.715 0.619", "Si -3.442 -0.319 -0.167", "O -2.997 0.942 0.797", "Si -1.571 1.747 0.928", "O -0.658 1.040 2.078", "Si -0.005 -0.433 2.403", "O -1.225 -1.531 2.468", "O 0.993 -0.848 1.188", "O -0.822 1.575 -0.531", "Si -0.973 0.418 -1.714", "O -2.479 -0.216 -1.493", "O 0.178 -0.687 -1.521", "F 2.426 -0.891 -0.710", "O 2.745 1.054 -2.564", "O 1.764 2.943 -0.799", "O 2.835 1.443 1.331", "H 0.996 -3.816 -0.532", "H -2.147 -3.776 1.659", "H -4.855 -0.239 -0.522", "H -1.777 3.154 1.253", "H 0.701 -0.359 3.680", "H -0.880 1.033 -3.035", "H 2.645 0.303 -1.939", "H 3.698 1.120 -2.729", "H 0.843 2.634 -0.721", "H 2.150 2.354 -1.490", "H 2.486 2.029 0.622", "H 2.404 0.587 1.150"], "saddle 2": ["O 0.221 -1.509 -2.449", "Si -0.939 -0.811 -1.577", "O -1.360 0.765 -1.800", "Si -2.608 1.574 -1.109", "O -2.048 2.952 -0.436", "Si -0.921 3.303 0.702", "O -1.344 2.547 2.103", "Si -0.816 1.127 2.753", "O -1.836 -0.068 2.289", "Si -2.504 -0.658 0.922", "O -3.178 0.588 0.081", "O -1.340 -1.282 -0.048", "O 0.663 0.855 2.123", "Si 1.270 1.233 0.611", "O 0.512 2.672 0.243", "O 0.974 0.079 -0.435", "F -2.202 -1.525 -2.369", "O 1.487 -2.286 0.832", "O 3.532 -3.116 -0.766", "O 2.816 -0.779 -2.139", "H 1.177 -1.266 -2.362", "H -3.663 1.904 -2.063", "H -0.860 4.751 0.881", "H -0.790 1.193 4.211", "H -3.512 -1.653 1.278", "H 2.702 1.530 0.781", "H 0.661 -2.790 0.846", "H 1.255 -1.432 0.379", "H 2.797 -2.910 -0.134", "H 4.340 -3.088 -0.232", "H 2.313 -0.325 -1.412", "H 3.201 -1.575 -1.707"], "the products' complex": ["O 0.778 -1.962 -0.637", "Si 1.821 -0.799 -0.702", "O 1.760 0.120 -2.071", "Si 1.576 1.720 -2.368", "O 0.037 2.015 -2.831", "Si -1.479 2.106 -2.233", "O -1.448 2.949 -0.820", "Si -1.348 2.436 0.741", "O 0.224 2.420 1.187", "Si 1.676 1.946 0.615", "O 1.851 2.476 -0.931", "O 1.692 0.303 0.535", "O -1.940 0.909 0.752", "Si -2.417 -0.147 -0.429", "O -2.004 0.602 -1.846", "O -1.697 -1.581 -0.284", "F 3.340 -1.343 -0.619", "O 0.919 -4.098 0.961", "O 0.426 -0.747 3.013", "O -1.241 -2.861 2.217", "H 0.949 -3.308 0.351", "H 2.492 2.192 -3.401", "H -2.344 2.751 -3.216", "H -2.091 3.316 1.637", "H 2.730 2.464 1.481", "H -3.868 -0.339 -0.357", "H 0.828 -0.465 2.173", "H 1.730 -4.039 1.488", "H -0.183 -1.479 2.762", "H -0.682 -1.716 -0.448", "H -1.587 -2.430 1.409", "H -0.499 -3.411 1.872"]}, "run_times": ["search by a learned potential (OrbMol-v2) plus a model of solvation (32 atoms): 894 s on 32 vCPUs (Intel Xeon).", "convergence of saddles, with the descents to their ends, by B3LYP-D4 in C-PCM water, in PySCF, 2 runs (32 atoms): 1,467 to 2,058 s each on 16 vCPUs (AMD EPYC).", "relaxation of the lowest candidates by B3LYP-D4 in C-PCM water, in PySCF, 5 runs (22 to 32 atoms): 322 to 1,228 s each on 16 vCPUs (AMD EPYC, Intel Xeon).", "vibrations by B3LYP-D4 in C-PCM water, in PySCF, 12 runs (22 to 32 atoms): 640 to 1,189 s each on 32 vCPUs (AMD EPYC, Intel Xeon).", "search by a learned potential (OrbMol-v2) plus a model of solvation, 3 runs (10 to 24 atoms): 170 to 321 s each on 16 vCPUs (AMD EPYC, Intel Xeon).", "relaxation of the lowest candidates by B3LYP-D4 in C-PCM water, in PySCF, 2 runs (2 to 10 atoms): 12 to 149 s each on 4 vCPUs (AMD EPYC, Intel Xeon).", "vibrations by B3LYP-D4 in C-PCM water, in PySCF, 2 runs (2 to 10 atoms): 7 to 75 s each on 4 vCPUs (AMD EPYC, Intel Xeon).", "search by a learned potential (OrbMol-v2) plus a model of solvation (2 atoms): 11 s on 4 vCPUs (AMD EPYC).", "def2-TZVPD single points in PySCF, in four functionals in SMD water, and in ωB97M-V also in C-PCM and a vacuum, 5 runs (32 atoms): 814 to 1,146 s each on 16 vCPUs (AMD EPYC, Intel Xeon).", "def2-TZVPD single points in PySCF, in four functionals in SMD water, and in ωB97M-V also in C-PCM and a vacuum, 2 runs (22 to 24 atoms): 716 to 783 s each on 8 vCPUs (AMD EPYC).", "def2-TZVPD single points in PySCF, in four functionals in SMD water, and in ωB97M-V also in C-PCM and a vacuum, 2 runs (2 to 10 atoms): 11 to 136 s each on 4 vCPUs (AMD EPYC, Intel Xeon)."]}